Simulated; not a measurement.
{"formula": "YAlO3", "space_group": "Pnma", "property": "point defect", "of": {"defect": "interstitial H"}, "method": {"name": "r²SCAN supercell at one k-point, searched from several starting structures in PBEsol, corrected for its size, and set against HSE06's band edges, with the energies of the states that are stable or nearly so from a larger supercell of 200 atoms", "program": "VASP 6.6.1, with our DFT code for the band edges and the permittivity, and pydefect 0.10.1 for the correction", "known_error": "Hydrogen's levels were 0.07 eV from measured ones on average in eight semiconductors, though in wide gaps it came out deep where a shallow state is also seen; formation energies were 0.5 eV off for Schottky and Frenkel pairs, nearly all in halides, and a like calculation of neutral oxygen vacancies was 0.8 eV off; those tests had no larger supercell."}, "notes": ["Charges from +1 to −1 were calculated, in a supercell of 80 atoms whose images lie 10.4 Å apart. There, at one mean-value k-point, away from Γ, VASP relaxed 19 defect structures with PBEsol, and then, with r²SCAN, the best at each charge that the defect held. A relaxation stops, often at its first step in the second functional, once it is predicted to gain under 4 meV more in the first or 8 meV in the second, and that gain is counted. One that runs out of steps may have up to 50 meV left. The size correction (after Kumagai and Oba) uses a static permittivity of 16.2 to 17.6 by axis.", "Only its likeliest places were calculated, so a lower one may have been missed. Only the nearest neighbours are listed, so longer bonds may be left out. HSE06 often makes so wide a gap too narrow, by a few tenths of an eV or, in the widest, by over 2 eV, so levels may lie further from one edge or both than is given, and one just inside the true gap may be missed. The edges' error also passes into the formation energies of charged states, and of those with a shallow or localised carrier.", "The remaining notes are on the crystal's structure and ground state.", "The gap in r²SCAN is typically 20 to 30% too narrow, by our tests."], "structure": {"cell": {"a": 5.326, "b": 7.378, "c": 5.18}, "sites": [["Y", "4c", 0.0528, 0.25, 0.4879], ["Al", "4a", 0, 0, 0], ["O", "4c", 0.4783, 0.25, 0.584], ["O", "8d", 0.2066, 0.5443, 0.7063]], "relaxed_in": "r²SCAN", "starting_structure": "a calculated one from the Materials Project"}, "values": {"host_band_gap_eV": 7.36, "stable_charges": [1, -1], "transition_levels": [{"charges": "+1/-1", "above_valence_band_eV": 4.64, "below_conduction_band_eV": 2.72}], "formation_energy_with_fermi_level_at_valence_band_top_eV": {"+1": -1.19, "0": 4.21, "-1": 8.1}, "formation_energy_with_fermi_level_in_mid_gap_eV": 2.49, "growth_for_these_energies": {"favours_the_defect": "most", "chemical_potentials_from_elements_at_0_K_eV": {"H": -0.71}, "in_equilibrium_with": ["H₂ gas at 1000 K and 1 bar"]}}, "ground_state": {"method": "r²SCAN", "program": "our DFT code", "energy_above_hull_meV_per_atom": 0, "magnetic_order": "none"}, "notes_on_the_results": {"notes": ["Aligned by the mean electrostatic potential, HSE06's valence-band top lies 0.82 eV below r²SCAN's, and its conduction-band bottom 0.28 eV above r²SCAN's, whose gap is 6.27 eV with the supercell's settings. Unless it is said below, a deep level stays put while those edges move, so its depth changes by that edge's shift.", "With r²SCAN, VASP also relaxed the states that are stable or nearly so in a larger supercell, of 200 atoms whose images lie 13.8 Å apart, and corrected them likewise. That changed their energies by +0.02 eV at +1, −0.01 eV at 0 and −0.01 eV at −1. The results include those changes, while the structures and any other state's energy are the first cell's. Counting from the valence-band top, the first cell alone gave (+1/−1) at 4.66 eV.", "The level (+1/−1) takes more than one electron at once (negative U), and there the charge 0 lies 0.75 eV higher.", "At a charge of +1, it has 1 O at 0.98 Å. At a charge of −1, it has 2 Y at 1.86 to 1.93 Å and 2 O at 1.94 to 2.09 Å.", "H₂ is taken as no richer than at 1000 K and 1 bar, and all else is at 0 K. Steam and hydrogen's other gaseous compounds are counted only as solids at 0 K, so in a crystal that hydrogen reduces easily the true formation energy is higher. With the Fermi level less than 1.19 eV above the valence-band top its energy is below zero, so it would form until it had pushed the Fermi level back."]}, "run_times": {"this_property": ["Our DFT code, r²SCAN single point (20 atoms, 54 k-points): 7 s on 4 vCPUs (Intel Xeon 6975P-C).", "Our DFT code, HSE06 single point with band energies (20 atoms, 24 k-points, bands at 6 k-points): 25 s on 16 vCPUs (Intel Xeon 6975P-C).", "Our DFT code, r²SCAN single point with band energies (20 atoms, 96 k-points, bands at 4 k-points): 18 s on 4 vCPUs (Intel Xeon Platinum 8488C).", "Our DFT code, r²SCAN DFPT Γ-point phonons, permittivity and Born charges with their ground state (20 atoms, 54 k-points, further k-points of its own for the field's response): 4 s on one H100 GPU.", "pydefect, finite-size charge corrections, 21 runs: 2 to 4 s each on 4 vCPUs, summing to 51 s.", "Its runs, timed or not, include those on the perfect crystal, and any on an element, but not those behind its hull of competing phases."]}}